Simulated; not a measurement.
{"formula": "Gd2O3", "space_group": "P-3m1", "property": "infrared spectrum", "method": {"name": "PBEsol, from the harmonic vibrations at Γ and the Born charges", "program": "dft", "known_error": "In our tests of r²SCAN on 200 measured infrared and Raman lines of 41 crystals, half of the frequencies were within 1.6% and nine in ten within 7%, soft ones worst, but no intensity was compared with a measurement; none of those tests was in PBEsol."}, "notes": ["By symmetry, the optical modes are 2A1g + 2Eg, seen in Raman spectra alone; and 2A2u + 2Eu, seen in infrared spectra alone.", "The magnetic order has less symmetry than the atoms, and the modes are averaged over its domains, so any splitting that it causes is left out.", "The lines are at their harmonic, transverse frequencies. Stability away from Γ wasn't calculated. Intensities are areas, averaged over directions and for a mole of the formula as it's written. A relative one has the largest as 100, and is null where symmetry forbids the line. Brackets give the direction of the field that is absorbed. Only the main shares of the kinetic energy are given. A line with no motion named may still stretch bonds.", "The remaining notes are on the crystal's structure and ground state.", "A real form can lie above another if it is made at high pressure or temperature. DFT can also misrank two forms, as r²SCAN puts rutile above anatase, and hcp Co above bcc.", "The gap in r²SCAN is typically 20 to 30% too narrow, by our tests.", "r²SCAN can choose the wrong magnetic order, or give one to a crystal that really has none."], "caution": "The crystal's structure or ground state is in some doubt; see the notes after the results.", "structure": {"cell": {"a": 3.726, "c": 5.903}, "sites": [["Gd", "2d", "1/3", "2/3", 0.2481], ["O", "1a", 0, 0, 0], ["O", "2d", "1/3", "2/3", 0.6458]], "relaxed_in": "r²SCAN", "starting_structure": "a calculated one from the Materials Project"}, "values": {"infrared_active_lines": 4, "strongest_line_cm-1": 208, "its_intensity_km_per_mol": 1771, "total_intensity_km_per_mol": 4346, "highest_polar_longitudinal_frequency_cm-1": 586, "lines": [{"frequency_cm-1": 103, "symmetry": "Eg", "relative_intensity": null, "raman_active": true, "kinetic_energy": "Gd 97%"}, {"frequency_cm-1": 188, "symmetry": "A1g", "relative_intensity": null, "raman_active": true, "kinetic_energy": "Gd 98%"}, {"frequency_cm-1": 208, "symmetry": "Eu (⊥ c)", "relative_intensity": 100, "raman_active": false, "kinetic_energy": "O 92%", "motion": "stretches Gd–O"}, {"frequency_cm-1": 226, "symmetry": "A2u (∥ c)", "relative_intensity": 68, "raman_active": false, "kinetic_energy": "O 88%", "motion": "stretches Gd–O"}, {"frequency_cm-1": 427, "symmetry": "Eu (⊥ c)", "relative_intensity": 74, "raman_active": false, "kinetic_energy": "O 95%"}, {"frequency_cm-1": 443, "symmetry": "A1g", "relative_intensity": null, "raman_active": true, "kinetic_energy": "O 98%"}, {"frequency_cm-1": 467, "symmetry": "A2u (∥ c)", "relative_intensity": 4, "raman_active": false, "kinetic_energy": "O 99%"}, {"frequency_cm-1": 471, "symmetry": "Eg", "relative_intensity": null, "raman_active": true, "kinetic_energy": "O 97%"}]}, "ground_state": {"method": "r²SCAN", "program": "dft", "energy_above_hull_meV_per_atom": 30, "magnetic_order": "antiferromagnetic"}, "notes_on_the_results": {"notes": ["Perturbation theory here doesn't take r²SCAN with spin, so the crystal was relaxed again in PBEsol. These results are for that crystal, and the structure that is given is the one from which it began. The new cell is 2.5% smaller, and its gap on the k-mesh is 3.31 eV.", "The Born charges, as means over directions and each element's atoms, are 3.93 for Gd and −2.62 for O.", "The remaining notes are on the crystal's structure and ground state.", "The crystal lies 30 meV per atom above another structure of this formula, a measured one (COD 4004084) in space group Ia-3."]}, "run_times": {"this_property": ["PBEsol single point, 2 runs (10 atoms, spin-polarised): 5 s (60 k-points) and 23 s (288 k-points) on 4 vCPUs (AMD EPYC).", "PBEsol relaxation (10 atoms, 60 k-points, spin-polarised, 7 steps): 32 s on 4 vCPUs (AMD EPYC).", "PBEsol single point with band energies (10 atoms, 288 k-points, bands at 112 k-points, spin-polarised): 11 s on 16 vCPUs (AMD EPYC).", "PBEsol single point with band energies (10 atoms, 288 k-points, bands at 13 k-points, spin-polarised): 30 s on 4 vCPUs (AMD EPYC).", "PBEsol DFPT Γ-point phonons, permittivity and Born charges with their ground state (10 atoms, 72 k-points, 288-point k-mesh for the field's response in a reduced basis, spin-polarised): 2.3 min on 16 vCPUs (AMD EPYC).", "Together these used 45 vCPU-minutes."]}}